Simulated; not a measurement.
{"formula": "SnO", "space_group": "P4/nmm", "property": "a dopant's or impurity's charge states, levels and formation energy", "of": {"defect": "P on Sn's site"}, "series": ["Guests on Sn's site in SnO (P4/nmm)", "P on Sn's site in different crystals"], "results": {"r²SCAN+rVV10": {"method": {"name": "r²SCAN+rVV10 supercell at one k-point, searched from several starting structures in PBEsol, corrected for its size, and set against HSE06's band edges, with the energies of the states that are stable or nearly so from a larger supercell of 100 atoms at four k-points", "program": "VASP 6.6.1 for the supercells and the alignment of the band edges, and our DFT code for the host's permittivities, gap in HSE06 and competing phases, with our own scripts for the search, the relaxations and the size correction", "known_error": "As it's run here, 16 levels of single donors were 0.12 eV from measured ones on average, or 39% of their mean depth. It gave no value for 4 more, which may be the harder ones. For impurities of all sorts it missed our pass mark in Ge, since it lacked over a fifth of the levels and it often mistook the change from one guest to another: 29 levels were 24% of the gap off on average, and mostly too high. The tests of the method as it's run here weren't blind: the calculation, and our rules for which values count, were refined after results on those cases had been seen, though nothing was fitted to them. With earlier builds and no larger supercell, a blind test missed our pass mark on 20 donors, whose depths were 0.15 eV from measured ones on average (75% of the mean depth). Formation energies were checked only for 8 interstitial 3d metals in Si, and were 0.43 eV (16%) from measured ones on average, and mostly too low.", "formation_energies": "They are VASP's, all raised by 0.05 eV, which is our DFT code's difference from it on single points at a charge of +1, each with its own elements. That is because VASP's PAW files here are lighter."}, "values": {"host_band_gap_in_HSE06_eV": 0.27, "stable_charges": [1, 0], "transition_levels": [{"charges": "+1/0", "rests_on": "a hydrogen-like model with r²SCAN's band mass", "above_valence_band_eV": 0.26, "below_conduction_band_eV": 0.01, "kind": "shallow donor"}], "formation_energy_with_fermi_level_at_valence_band_top_eV": {"+1": 2.25, "0": 2.52}, "formation_energy_with_fermi_level_in_mid_gap_eV": 2.39, "growth_for_these_energies": {"favours_the_defect": "most", "chemical_potentials_from_elements_at_0_K_eV": {"P": -1.46, "Sn": 0.0}, "in_equilibrium_with": ["the phases into which the crystal would decompose, in its place", "elemental Sn", "solid Sn₄O(PO₄)₂ from the Materials Project", "solid SnO₂ from the Materials Project"]}}, "bader_charges": {"method": "Bader's partition of r²SCAN+rVV10's density in our DFT code, on VASP's structures and spins, in units of e. They are usually much smaller than formal charges.", "by_the_cell's_charge": {"+1": {"guest": 2.3, "atom_that_it_replaces": 1.33, "nearest_neighbours": [{"element": "O", "count": 3, "mean_charge": -1.48, "in_the_perfect_crystal": -1.33}]}}}, "second_code": {"method": "Our DFT code repeated the stable states in r²SCAN+rVV10 as single points on VASP's structures and spins, with its own PAW files and its own energies of the elements. It then searched each for a lower electronic state, with the spin free and the atoms held. The structures, the band edges, any change in a larger supercell and any hydrogen-like estimate are taken from the first calculation, so those aren't checked.", "formation_energy_from_the_elements_in_mid_gap": {"VASP_eV": 0.89, "dft_eV": 0.94, "difference_as_percent": 5.6}, "search_by_charge": {"+1": "It found no state more than 0.05 eV lower."}}}, "HSE06": {"method": {"name": "HSE06 supercell at one k-point, with the atoms relaxed from where r²SCAN+rVV10 left them after a search in PBEsol, and corrected for its size, with r²SCAN+rVV10's changes of energy in a larger supercell of 100 atoms at four k-points", "program": "Our DFT code, after the semilocal runs in VASP 6.6.1, with our own scripts for the search, the relaxations and the size correction", "known_error": "As it's run here, 19 levels of single donors were 0.10 eV from measured ones on average, or 32% of their mean depth. It gave no value for 1 more, which may be the harder ones. For impurities of all sorts it missed our pass mark in Ge, since it lacked over a fifth of the levels and it often mistook the change from one guest to another: 30 levels were 24% of the gap off on average, and mostly too high. The tests of the method as it's run here weren't blind: the calculation, and our rules for which values count, were refined after results on those cases had been seen, though nothing was fitted to them. With an earlier build of VASP, no larger supercell and the atoms held, a blind test missed our pass mark on 20 donors, whose depths were 0.13 eV from measured ones on average (59% of the mean depth)."}, "values": {"host_band_gap_eV": 0.33, "stable_charges": [1, 0], "transition_levels": [{"charges": "+1/0", "rests_on": "a hydrogen-like model with r²SCAN's band mass", "above_valence_band_eV": 0.32, "below_conduction_band_eV": 0.01, "kind": "shallow donor"}]}}, "DD-RSH-CAM": {"method": {"name": "DD-RSH-CAM supercell at one k-point, with the atoms relaxed from where r²SCAN+rVV10 left them after a search in PBEsol, and corrected for its size, with r²SCAN+rVV10's changes of energy in a larger supercell of 100 atoms at four k-points", "program": "Our DFT code, after the semilocal runs in VASP 6.6.1, with our own scripts for the search, the relaxations and the size correction", "known_error": "As it's run here, 20 levels of single donors were 0.15 eV from measured ones on average, or 50% of their mean depth, and mostly too deep. For impurities of all sorts it missed our pass mark in Ge, since it lacked over a fifth of the levels and it often mistook the change from one guest to another: 30 levels were 23% of the gap off on average, and mostly too high. The tests of the method as it's run here weren't blind: the calculation, and our rules for which values count, were refined after results on those cases had been seen, though nothing was fitted to them. With an earlier build of VASP, no larger supercell and the atoms held, a blind test missed our pass mark on 17 donors, whose depths were 0.19 eV from measured ones on average (79% of the mean depth)."}, "values": {"host_band_gap_eV": 0.56, "stable_charges": [1, 0], "transition_levels": [{"charges": "+1/0", "rests_on": "a hydrogen-like model with r²SCAN's band mass", "above_valence_band_eV": 0.55, "below_conduction_band_eV": 0.01, "kind": "shallow donor"}]}}}, "agreement": "The functionals r²SCAN+rVV10, HSE06 and DD-RSH-CAM agree that this defect can turn positive (a donor level), and that it is stable at a charge of +1 and 0. A level counts here however deep it is, and needn't dope the crystal. The one level that can be compared is (+1/0): r²SCAN+rVV10, HSE06 and DD-RSH-CAM make it shallow by the same hydrogen-like model, and differ by 2% of the gap. These results aren't independent: the hybrids start from r²SCAN+rVV10's structures and spins, or from each other's, and try no other charge, and r²SCAN+rVV10 takes HSE06's band edges.", "formation_energy_from_the_elements_in_mid_gap": {"about": "The guest comes from its element at 0 K, and any atom that it replaces returns to its own, so no compound limits their chemical potentials. The Fermi level is in the middle of HSE06's gap, and each method has its own lowest charge there. The elements have r²SCAN's structures and magnetic orders in each method, but for weak moments and moves worth under 0.05 eV, and any change that r²SCAN found in a larger supercell is added in each. Unless it's noted otherwise, the r²SCAN and rev-vdW-DF2 values are VASP's, shifted by our DFT code's difference from it on single points in r²SCAN. The HSE06 value comes from the same code and supercells as its levels, with no dispersion forces. The rev-vdW-DF2 value comes from single points in VASP on r²SCAN's structures and spins, at each charge within 0.5 eV of the lowest in r²SCAN. HSE06's and rev-vdW-DF2's formation energies haven't been checked against measurements.", "r²SCAN+rVV10": {"program": "VASP, shifted towards our DFT code", "charge": 1, "energy_eV": 0.94}, "HSE06": {"program": "our DFT code", "charge": 1, "energy_eV": 0.48, "by_charge_with_fermi_level_at_valence_band_top_eV": {"+1": 0.31}}, "rev-vdW-DF2": {"program": "VASP, shifted towards our DFT code", "charge": 1, "energy_eV": 0.92}, "agreement": {"on_the_sign": "they agree", "spread_eV": 0.46, "spread_as_percent_of_the_mean_size": 59}}, "explaining_quantities": {"about": "These are for the first supercell, and the charges that came out stable, except those whose energy is only an estimate. Each functional relaxes from the last one's structure, and stops once it's predicted to gain under 8 meV more (16 in r²SCAN, after its first step), so distances may be a few hundredths of an Å off its own minimum, or still the last one's. One k-point can split bonds that should be equal, by as much as 6% for a soft centre in a narrow gap, and so a splitting of that size doesn't show a real distortion. A guest's move off its site may be false too. Orbitals are Kohn–Sham ones at the supercell's one k-point, which misses the band edges, and count from that functional's own valence-band top with no correction for the cell's charge, so they aren't transition levels. The nearest atoms needn't all be bonded.", "host_band_edges_on_r²SCAN+rVV10's_structure_with_the_mean_potentials_aligned": {"r²SCAN+rVV10": {"valence_band_top_eV": 0.0, "conduction_band_bottom_eV": 0.03}, "HSE06": {"valence_band_top_eV": -0.16, "conduction_band_bottom_eV": 0.11}}, "host_static_permittivity_in_r²SCAN_principal_values": [12.6, 22.2, 22.2], "r²SCAN+rVV10": {"moments_and_shares": "within VASP's atomic spheres", "nearest_atoms_of_the_replaced_atom_Å": {"O": [2.22, 2.22, 2.22, 2.22]}, "by_charge": {"+1": {"nearest_atoms_Å": {"O": [1.63, 1.63, 1.66, 2.72]}, "guest_off_its_site_Å": 0.61, "largest_move_of_a_host_atom_Å": 0.57, "the_cell's_moment_μB": 0, "highest_filled_orbital": {"eV": -0.27, "percent_on_the_guest": 1}, "lowest_empty_orbital": {"eV": 1.06, "percent_on_the_guest": 1}}}}, "HSE06": {"moments_and_shares": "Hirshfeld's and Voronoi's, in our DFT code", "nearest_atoms_of_the_replaced_atom_Å": {"O": [2.21, 2.21, 2.21, 2.21]}, "by_charge": {"+1": {"nearest_atoms_Å": {"O": [1.63, 1.63, 1.66, 2.76]}, "guest_off_its_site_Å": 0.6, "largest_move_of_a_host_atom_Å": 0.57, "the_cell's_moment_μB": 0, "highest_filled_orbital": {"eV": -0.32, "percent_on_the_guest": 2}, "lowest_empty_orbital": {"eV": 1.44, "percent_on_the_guest": 1}}}}, "DD-RSH-CAM": {"moments_and_shares": "Hirshfeld's and Voronoi's, in our DFT code", "nearest_atoms_of_the_replaced_atom_Å": {"O": [2.2, 2.2, 2.2, 2.2]}, "by_charge": {"+1": {"nearest_atoms_Å": {"O": [1.61, 1.61, 1.64, 2.79]}, "guest_off_its_site_Å": 0.62, "largest_move_of_a_host_atom_Å": 0.59, "the_cell's_moment_μB": 0, "highest_filled_orbital": {"eV": -0.3, "percent_on_the_guest": 2}, "lowest_empty_orbital": {"eV": 1.69, "percent_on_the_guest": 1}}}}}, "structure": {"host": {"relaxed_in": "r²SCAN+rVV10", "relaxed_by": "our DFT code", "origin_choice": 2, "cell": {"a": 3.795, "c": 4.767}, "sites": [["Sn", "2c", 0.25, 0.25, 0.2403], ["O", "2a", 0.75, 0.25, 0]], "starting_structure": "a measured one from the Crystallography Open Database"}, "defect_in_r²SCAN+rVV10": {"supercell_vectors_Å": [[7.589, -3.795, 4.767], [3.795, 7.589, -4.767], [-3.795, 7.589, 4.767]], "the_16_nearest_atoms_from_the_guest_by_charge_Å": {"+1": [["O", -0.33, 1.35, -0.84], ["O", -0.37, -1.36, -0.82], ["O", 1.56, -0.03, -0.55], ["O", -2.62, 0.01, -0.74], ["Sn", 1.62, 1.91, -1.9], ["Sn", 1.58, -1.94, -1.93], ["Sn", -2.41, 1.8, -1.83], ["Sn", -2.42, -1.79, -1.84], ["Sn", 3.51, -0.05, 0.55], ["Sn", 1.42, -1.84, 2.93], ["Sn", 1.46, 1.88, 2.91], ["Sn", -0.39, 3.83, 0.5], ["Sn", -0.41, -3.84, 0.49], ["O", 3.42, 1.84, -0.65], ["O", 3.4, -1.92, -0.72], ["O", 1.34, -3.69, -0.75]]}}}, "notes": {"on all the methods": ["Charges from +3 to −1 were calculated, in a supercell of 48 atoms whose images lie 9.7 Å apart. There, at one mean-value k-point, away from Γ, VASP relaxed 30 defect structures with PBEsol, and then, with r²SCAN+rVV10, the best at each charge that the defect held. A relaxation stops, often at its first step in the second functional, once it is predicted to gain under 4 meV more in the first or 8 meV in the second (16 after its first step), and that gain is counted. One that runs out of steps may have up to 50 meV left. The size correction (after Kumagai and Oba) uses a static permittivity of 13 to 22 by axis. That permittivity may not be converged. Of the structures in PBEsol, 12 began from random distortions, at a charge of +1, and one of these came to no usable end. Where PBEsol left other forms near the best there, the lowest few were relaxed in r²SCAN+rVV10 too. Last, two in PBEsol began from the best structure of a nearby charge. That stage found no clearly lower state that is counted.", "With so narrow a gap in r²SCAN the bands are far from parabolic, so the band mass is rough, and so is a shallow level's depth.", "Only the nearest neighbours are listed, so longer bonds may be left out.", "Every value leaves out spin–orbit coupling.", "The host was relaxed with its symmetry kept. On a coarser k-mesh that both codes took, VASP's gap with the supercell's PAW files differs from our DFT code's in HSE06 by +0.017 eV (+6.2%), and in DD-RSH-CAM by +0.030 eV (+8.4%).", "DD-RSH-CAM's share of exact exchange comes from the electronic permittivity in r²SCAN, and wasn't made self-consistent. Fitted to the screening in the random-phase approximation on r²SCAN's bands, its inverse range is 1.30 Å⁻¹.", "The search can still miss a lower structure. In 91 settled defects of a random sample, twelve further random starting structures at each charge that they held lowered the least energy at some Fermi level by over 0.1 eV in 11, in r²SCAN's first supercell. The median of those falls was 0.4 eV (17% of the gap), and the largest 1.9 eV. Counting unstable charges too, 27 of 424 states fell by over 0.1 eV. This record's values include no such further random structures.", "To scale any error here, 0.1 eV is 37% of this crystal's gap in HSE06. The tests and other runs of ours that the methods' notes cite mostly used earlier builds of the programs."], "on r²SCAN+rVV10": ["Aligned by the mean electrostatic potential, HSE06's valence-band top lies 0.16 eV below r²SCAN+rVV10's, and its conduction-band bottom 0.08 eV above r²SCAN+rVV10's, whose gap is 0.03 eV with the supercell's settings. Since its bands meet or nearly do, r²SCAN+rVV10's edges needn't be the same states as HSE06's, so whatever rests on them is rough. Unless it is said below, a deep level stays put while those edges move, so its depth changes by that edge's shift.", "With r²SCAN+rVV10, VASP also relaxed the states that are stable or nearly so in a larger supercell, of 100 atoms whose images lie 12.3 Å apart, and corrected them likewise. That changed their energies by −0.02 eV at +1. In that cell they and the perfect crystal were last relaxed with four k-points in place of one, which by itself changed their energies by up to 0.01 eV. The results include those changes, while the structures are the first cell's. Any other charge takes the change of the nearest one that was repeated. Counting from the valence-band top, the first cell alone gave (+1/0) shallow, about 0.011 eV from the conduction-band bottom by a hydrogen-like model.", "The level (+1/0) is shallow: no deeper state of its electron was found by a search that began in PBEsol, and a hydrogen-like model with a calculated band mass of 0.28 free-electron masses binds it by roughly 0.011 eV.", "At a charge of +1, it has 3 O at 1.63 to 1.66 Å, where Sn had 4 O at 2.22 Å (of which 1 O is now 2.72 Å away), and lies 0.6 Å off the site.", "These energies put the crystal 40 meV per atom above its competing phases of other formulas, so it is taken as level with them, which narrows the chemical potentials' range or fixes them.", "With the Fermi level at the valence-band top, the formation energy is 4.14 eV at a charge of −1. By these runs that charge is never stable, and in a larger cell the defect may not keep it.", "O₂ is taken as no richer than at 1000 K and 1 bar, and all else is at 0 K.", "The chemical potentials rest on energies at 0 K in r²SCAN+rVV10, by our DFT code, of the elements, the host and any competing phases, each relaxed within its symmetry and searched for lower magnetic states in small cells. Those phases were picked from lists of known and predicted crystals by earlier calculations and learned potentials' estimates, so one may have been missed. Unmeasured cells that seem to be only the host with a little of the guest weren't counted."], "on HSE06": ["Our DFT code then relaxed the perfect cell and four of the defect's structures in HSE06, on the same lattice but without dispersion forces. The perfect cell's atoms moved by up to 0.02 Å, which gained 0.05 eV, and the defect's structures were given the same moves beforehand. The valence-band top and the gap of 0.33 eV are HSE06's by our DFT code for the crystal's own cell, whose atoms were relaxed likewise, but on a k-mesh and with its symmetry kept. That widened the gap by 0.06 eV.", "At each structure's end our DFT code searched for a lower electronic state, with the net spin free. The atoms were held in that search, so it can miss a state that is lower only once they have moved. For the states that count it found none more than 0.03 eV lower.", "With r²SCAN+rVV10, VASP also relaxed the states that are stable or nearly so in a larger supercell, of 100 atoms whose images lie 12.3 Å apart, and corrected them likewise. That changed their energies by −0.02 eV at +1. In that cell they and the perfect crystal were last relaxed with four k-points in place of one, which by itself changed their energies by up to 0.01 eV. HSE06 wasn't run in that cell, and its energies at those charges are given the same changes. Any other charge takes the change of the nearest one that was repeated.", "As the Fermi level rises through the gap, the defect's charge goes from +1 to 0. (+1/0) is shallow: no deeper state of its electron was found, and a hydrogen-like model with a calculated band mass of 0.28 free-electron masses binds it by roughly 0.011 eV. No negative state was found to be stable in the gap.", "Counting from the valence-band top, the study from r²SCAN+rVV10's energies, in HSE06's gap of 0.27 eV on r²SCAN's structure, has (+1/0) shallow, about 0.011 eV from the conduction-band bottom by a hydrogen-like model.", "At a charge of +1, it has 3 O at 1.63 to 1.66 Å, where Sn had 4 O at 2.21 Å (of which 1 O is now 2.76 Å away), and lies 0.6 Å off the site.", "The defect's own relaxation in HSE06 gained 0.02 eV at +1, 0.02 eV at 0 and 0.08 eV at −1.", "These further numbers aren't settled. Another state at a charge of 0 isn't counted, since some of the charge is in a band. If it is counted, then by HSE06's own states, at +1, 0 and −1, (+1/0) lies 0.81 eV inside the conduction band. The energy of so spread an electron depends on the cell. At its one k-point, the perfect crystal's lowest empty level lies 1.14 eV above the conduction-band bottom, and the electron gains up to 0.16 eV by exchange with itself.", "A shallow level's depth isn't the hybrid's own, since the model takes the mass and permittivity that the study in r²SCAN used."], "on DD-RSH-CAM": ["Our DFT code then relaxed the perfect cell and four of the defect's structures in DD-RSH-CAM, on the same lattice but without dispersion forces. The perfect cell's atoms moved by up to 0.03 Å, which gained 0.26 eV, and the defect's structures were given the same moves beforehand. The valence-band top and the gap of 0.56 eV are DD-RSH-CAM's by our DFT code for the crystal's own cell, whose atoms were relaxed likewise, but on a k-mesh and with its symmetry kept. That widened the gap by 0.20 eV. DD-RSH-CAM's share of exact exchange falls from 100% at short range to 13% at long range, which is the inverse of the crystal's electronic permittivity, and is half way between at 0.4 Å.", "At each structure's end our DFT code searched for a lower electronic state, with the net spin free. The atoms were held in that search, so it can miss a state that is lower only once they have moved. For the states that count it found none more than 0.03 eV lower.", "With r²SCAN+rVV10, VASP also relaxed the states that are stable or nearly so in a larger supercell, of 100 atoms whose images lie 12.3 Å apart, and corrected them likewise. That changed their energies by −0.02 eV at +1. In that cell they and the perfect crystal were last relaxed with four k-points in place of one, which by itself changed their energies by up to 0.01 eV. DD-RSH-CAM wasn't run in that cell, and its energies at those charges are given the same changes. Any other charge takes the change of the nearest one that was repeated.", "As the Fermi level rises through the gap, the defect's charge goes from +1 to 0. (+1/0) is shallow: no deeper state of its electron was found, and a hydrogen-like model with a calculated band mass of 0.28 free-electron masses binds it by roughly 0.011 eV. No negative state was found to be stable in the gap.", "Counting from the valence-band top, the study from r²SCAN+rVV10's energies, in HSE06's gap of 0.3 eV, has (+1/0) shallow, about 0.011 eV from the conduction-band bottom by a hydrogen-like model.", "At a charge of +1, it has 3 O at 1.61 to 1.64 Å, where Sn had 4 O at 2.20 Å (of which 1 O is now 2.79 Å away), and lies 0.6 Å off the site.", "The defect's own relaxation in DD-RSH-CAM gained 0.03 eV at +1, 0.04 eV at 0 and 0.13 eV at −1.", "These further numbers aren't settled. Another state at a charge of 0 isn't counted, since some of the charge is in a band. If it is counted, then by DD-RSH-CAM's own states, at +1, 0 and −1, (+1/0) lies 0.71 eV inside the conduction band. The energy of so spread an electron depends on the cell. At its one k-point, the perfect crystal's lowest empty level lies 1.17 eV above the conduction-band bottom, and the electron gains up to 0.26 eV by exchange with itself.", "A shallow level's depth isn't the hybrid's own, since the model takes the mass and permittivity that the study in r²SCAN used. In our tests on oxides of Zn, Cd or main-group metals, DD-RSH-CAM's gap was usually wider than the measured one, in nine of them by 0.7 eV on average. So this gap may be too wide, and levels may lie nearer one edge or both than is given."]}, "run_times": ["HSE06 single point, with a search for lower states, in our DFT code (48 atoms): 163 s on 8 vCPUs (AMD EPYC).", "HSE06 relaxation, with a search for lower states, in our DFT code, 5 runs (48 atoms): 127 to 472 s each on 8 vCPUs (AMD EPYC, Intel Xeon).", "HSE06 band edges of the host in our DFT code (4 atoms): 5 s on 16 vCPUs (AMD EPYC).", "HSE06 relaxation of the host's own cell in our DFT code (4 atoms): 30 s on 8 vCPUs (Intel Xeon).", "HSE06 band edges of the host in our DFT code (4 atoms): 15 s on 8 vCPUs (AMD EPYC).", "DD-RSH-CAM single point, with a search for lower states, in our DFT code (48 atoms): 249 s on 8 vCPUs (AMD EPYC).", "DD-RSH-CAM relaxation, with a search for lower states, in our DFT code, 6 runs (48 atoms): 233 to 790 s each on 8 vCPUs (AMD EPYC).", "DD-RSH-CAM band edges of the host in our DFT code (4 atoms): 12 s on 16 vCPUs (AMD EPYC).", "DD-RSH-CAM relaxation of the host's own cell in our DFT code (4 atoms): 20 s on 8 vCPUs (AMD EPYC).", "DD-RSH-CAM band edges of the host in our DFT code (4 atoms): 45 s on 8 vCPUs (Intel Xeon).", "HSE06 single point of a reference in our DFT code, 2 runs (2 to 4 atoms): 20 to 22 s each on 8 vCPUs (AMD EPYC).", "r²SCAN+rVV10 single point, with a search for lower states, in our DFT code, 2 runs (48 atoms): 29 to 35 s each on 8 vCPUs (AMD EPYC).", "r²SCAN+rVV10 single point of a reference in our DFT code, 2 runs (2 to 4 atoms): 3 to 4 s each on 8 vCPUs (AMD EPYC, Intel Xeon)."]}